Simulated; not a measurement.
{"formula": "CaTi4O9", "space_group": "P4/n", "property": "Seebeck coefficient against doping and temperature", "of": {"carriers": "electrons"}, "method": {"name": "Boltzmann equation at a constant relaxation time, on r²SCAN's bands with spin–orbit coupling", "program": "The DFT code and BoltzTraP2 26.3.1", "known_error": "In our only tests with gaps over 1 eV in r²SCAN, on three oxides and TiCoSb, whose gaps reach 2.2 eV, it fell short of all 14 measured coefficients, typically by a third. Our checks add no k-points between the lines that a note describes, so a value can occasionally be off by several times what they show, above all where many bands cross near an edge, as in a supercell."}, "notes": ["Each mass is that of one parabolic band with as many electrons and the same conductivity or Seebeck coefficient.", "While one sign of carrier conducts, the coefficient depends on how the relaxation time changes with energy, and not on its length. The second set of values has scattering in proportion to the density of states, which in doped crystals missed measurements by more, nearly always falling short, and sometimes had the wrong sign.", "The highest power factor is sought among the dopings of 10¹⁷ to 10²¹ per cm³ that give the coefficient the carriers' own sign, and leave the Fermi level within 0.5 eV of the gap.", "Doping only moves the Fermi level in the static crystal's bands, which is crude at 10²¹ per cm³. Phonon drag and polarons are left out, and whether the crystal can be so doped or so heated isn't calculated.", "The remaining notes are on the crystal's structure and ground state.", "In a wide-gap oxide of Ti, V, Nb, Ta, Mo or W, the gap in r²SCAN is typically 0 to 15% below the measured edge of absorption, by our tests."], "caution": "Some of these results are doubtful; see the notes after them.", "structure": {"origin_choice": 2, "cell": {"a": 8.44, "c": 4.784}, "sites": [["Ca", "2c", 0.25, 0.25, 0.3318], ["Ti", "8g", 0.0384, 0.657, 0.1445], ["O", "2a", 0.25, 0.75, 0], ["O", "8g", -0.0028, 0.3235, 0.515], ["O", "8g", 0.0434, 0.1452, 0.0067]], "relaxed_in": "r²SCAN", "starting_structure": "a calculated one from the Materials Project"}, "values": {"net_doping_per_cm3": [1e+18, 1e+19, 1e+20, 1e+21], "seebeck_coefficient_microvolt_per_K": {"300 K": [-619, -421, -226, -57], "600 K": [-686, -488, -290, -101], "900 K": [-722, -524, -326, -132]}, "seebeck_coefficient_with_scattering_by_density_of_states_microvolt_per_K": {"300 K": [-589, -392, -204, -49], "600 K": [-669, -470, -274, -89], "900 K": [-706, -507, -310, -116]}, "seebeck_coefficient_by_axis_microvolt_per_K": {"a": {"300 K": [-619, -421, -226, -57], "600 K": [-686, -488, -290, -102], "900 K": [-722, -524, -326, -132]}, "c": {"300 K": [null, null, null, null], "600 K": [null, null, null, null], "900 K": [null, null, null, null]}}, "conductivity_over_relaxation_time_1e18_per_ohm_m_s": {"300 K": [0.02, 0.2, 2.0, 18], "600 K": [0.019, 0.19, 1.9, 18], "900 K": [0.018, 0.18, 1.8, 17]}, "conductivity_over_relaxation_time_by_axis_1e18_per_ohm_m_s": {"a": {"300 K": [0.03, 0.3, 3.0, 27], "600 K": [0.029, 0.29, 2.8, 26], "900 K": [0.027, 0.27, 2.7, 25]}, "c": {"300 K": [null, null, null, null], "600 K": [null, null, null, null], "900 K": [null, null, null, null]}}, "fermi_level_above_the_conduction_band_bottom_eV": {"300 K": [-0.12, -0.06, 0.0, 0.14], "600 K": [-0.3, -0.18, -0.05, 0.13], "900 K": [-0.49, -0.31, -0.12, 0.11]}, "conductivity_mass_in_electron_masses": {"300 K": [1.4, 1.4, 1.4, 1.5], "600 K": [1.5, 1.5, 1.5, 1.6], "900 K": [1.6, 1.6, 1.6, 1.7]}, "seebeck_mass_in_electron_masses": {"300 K": [2.6, 2.6, 2.6, 1.9], "600 K": [2.2, 2.2, 2.2, 1.8], "900 K": [2.0, 2.0, 1.9, 1.7]}, "highest_power_factor_over_relaxation_time_1e10_W_per_m_K2_s": {"300 K": 11, "600 K": 22, "900 K": 31}, "doping_at_that_power_factor_per_cm3": {"300 K": 2e+20, "600 K": 4e+20, "900 K": 6e+20}, "seebeck_coefficient_at_that_power_factor_microvolt_per_K": {"300 K": -164, "600 K": -171, "900 K": -176}, "gap_of_these_bands_eV": 3.02}, "ground_state": {"method": "r²SCAN", "program": "dft", "energy_above_hull_meV_per_atom": 114, "magnetic_order": "none"}, "notes_on_the_results": {"notes": ["The bands have a gap of 3.02 eV, against a gap of 3.03 eV without spin–orbit coupling.", "Within 0.3 eV of their bottom, the conduction bands have minima at Γ (one valley).", "The sums count the calculated bands' states within 1.2 eV of the band edges, with BoltzTraP2's limit on the Fermi function's argument (fd._FD_XMAX) set to 60. For the second set, our script finds the mean squared velocity at each energy in bins of 0.005 meV, on up to eight randomly shifted k-meshes.", "BoltzTraP2 interpolated the bands from 432 k-points that symmetry leaves distinct, and misses further points near the edges by about 1 meV. The crystal's lattice planes lie up to 8.4 Å apart, so each k-point near a band edge was put on a line of 16 across the zone, at right angles to those planes. As a check, the sums were repeated with lines of half as many, with other random shifts. That changes the given tables of Seebeck coefficients and conductivities by 5% or less, with a coefficient's size taken as at least 86 μV/K and at most 500. Any that it changes by over 5%, or doesn't give, is null, as is an axis's coefficient wherever its conductivity is. So is any mass or power factor that rests on one, or itself changes by over 10%, or whose best doping isn't settled.", "The values without an axis are for grains of all orientations side by side. It can conduct under 5% as well along c as it does at best, so the coefficient there is of little use.", "The remaining notes are on the crystal's structure and ground state.", "Another structure of this formula, one built by analogy in space group Pmmn, lies 83 meV per atom below the crystal."]}, "run_times": {"this_property": ["r²SCAN+SOC single point with band energies, 2 runs (28 atoms, 24 k-points): 19 s (bands at 26 k-points) and 61 s (bands at 92 k-points) on 16 vCPUs (AMD EPYC).", "r²SCAN+SOC single point with band energies, 2 runs (28 atoms, 24 k-points, bands at 172 k-points): 99 s to 5.4 min each on 16 vCPUs (Intel Xeon).", "BoltzTraP2, band interpolation and Boltzmann transport, 2 runs (28 atoms, 24 bands): 31 s (152 irreducible k-points) and 32 s (432 irreducible k-points) on 4 vCPUs (AMD EPYC).", "BoltzTraP2, band interpolation and search for valleys (28 atoms, 24 bands, 94 irreducible k-points): 2 s on 4 vCPUs (AMD EPYC).", "Together these used 2.3 vCPU-hours."]}}